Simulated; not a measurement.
{"formula": "Mn2Au4Zn3", "space_group": "C2/m", "property": "Bader charges", "method": {"name": "r²SCAN, with Bader's analysis of the density", "program": "our DFT code", "known_error": "In our tests on over 100 crystals, our DFT code's and VASP's mean charges of an element differed by 0.01 e in the median, and by about 0.3 e at most, in perchlorates, where our DFT code's match a calculation with all the electrons."}, "notes": ["Sites are numbered by element in the order of the structure's list, and are given only where an element's atoms differ by 0.05 e or more.", "A Bader charge is not an oxidation state: in a salt it's usually smaller, and in an alloy it also counts how the atoms share the space.", "Our own script averages the atoms' charges, and gives any maximum of the density on a bond between two like atoms of a non-metal or metalloid to those atoms.", "Electrons between the atoms, as in an electride, count as an atom's unless the density has a maximum there.", "The values leave out spin–orbit coupling.", "The remaining notes are on the crystal's structure and ground state.", "r²SCAN can give a metal moments that are too large, or that the real one lacks, and can choose the wrong order."], "caution": "The crystal's structure or ground state is in some doubt; see the notes after the results.", "structure": {"cell": {"a": 8.537, "b": 4.094, "c": 8.427, "beta": 103.94}, "sites": [["Mn", "4i", 0.3158, 0, 0.7778], ["Au", "4i", 0.0289, 0, 0.3389], ["Au", "4i", 0.3476, 0, 0.1114], ["Zn", "2a", 0, 0, 0], ["Zn", "4i", 0.3441, 0, 0.44]], "relaxed_in": "r²SCAN", "starting_structure": "a calculated one from the Alexandria database"}, "values": {"mean_charges_e": {"Mn": 0.93, "Au": -0.78, "Zn": 0.42}, "charges_of_unlike_sites_e": {"Au1": -0.81, "Au2": -0.75, "Zn1": 0.52, "Zn2": 0.36}, "mean_basin_volumes_Å3": {"Mn": 11.5, "Au": 20.6, "Zn": 12.5}}, "ground_state": {"method": "r²SCAN", "program": "our DFT code", "energy_above_hull_meV_per_atom": 36, "magnetic_order": "antiferromagnetic", "kind_of_order_is_decided_in_this_method": false}, "notes_on_the_results": {"notes": ["The remaining notes are on the crystal's structure and ground state.", "The crystal's relaxation began in space group P-1 with 9 atoms in the primitive cell, and ended within 0.03 Å of the higher symmetry of space group C2/m.", "The magnetic order is undecided, since the lowest states are too close to rank with confidence."]}, "run_times": {"this_property": ["Our DFT code, r²SCAN single point with Bader charges (18 atoms, 396 k-points, spin-polarised): 4.0 min on 16 vCPUs (AMD EPYC)."]}}